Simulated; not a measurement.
{"formula": "YMgAu6", "space_group": "C2/m", "property": "relaxed structure and formation energy", "method": {"name": "r²SCAN", "program": "dft", "known_error": "On alloys and other crystals with few anions or none in our tests, it missed measured formation enthalpies by 0.05 eV per atom and volumes by 1.5% on average. Its competing phases and elements may have used any of our builds. Put on one zero, their energies agreed within 0.13 meV per atom in nine of ten, but about one magnetic run in fifty ended in another state."}, "notes": ["A learned potential took the relaxation's first steps, and DFT finished it. No distortion of lower symmetry was looked for, except any that an order of spins or orbitals brings, so the crystal may be unstable against one.", "The values with spin–orbit coupling rest on a further run, with no atom moved. All the others leave it out.", "The hull is built from a list of measured and predicted phases of these elements, in the same method. Most of those were relaxed by a learned potential and then loosely by DFT, which in a few left the potential's cell as it was.", "In our tests the cohesive energies of 22 transition metals missed by 0.4 eV per atom on average, and a compound carries its elements' errors in proportion.", "The states at the Fermi level are averaged over about 0.1 eV.", "A label such as Au1 counts that element's sites, in the structure's order.", "The formation energy is relative to hcp Y (ferromagnetic in r²SCAN, unlike the real metal; the moments lower that metal by about 40 meV per Y atom), hcp Mg and fcc Au.", "Our list of phases has no other structure of this formula, so none was compared."], "values": {"formation_energy_eV_per_atom": -0.545, "energy_above_hull_meV_per_atom": 38, "cohesive_energy_eV_per_atom": 3.84, "band_gap_eV": 0.0, "states_at_fermi_level_per_eV_per_atom": 0.33, "unenhanced_sommerfeld_coefficient_mJ_per_K2_per_mol_of_atoms": 0.78, "density_g_per_cm3": 14.43, "volume_Å3_per_atom": 18.63, "magnetic_order": "none", "formation_energy_with_spin_orbit_eV_per_atom": -0.55, "band_gap_with_spin_orbit_eV": 0.0, "states_at_fermi_level_with_spin_orbit_per_eV_per_atom": 0.35, "dimensions_of_bonding": 3, "is_polar": false, "nearest_neighbours_Å": {"Mg–Au": 2.85, "Au–Au": 2.89, "Y–Au": 2.98}, "neighbours": {"Y": "12 Au at 2.98 to 3.07 Å [cuboctahedron]", "Mg": "12 Au at 2.85 to 2.99 Å [cuboctahedron]", "Au1": "1 Mg at 2.85 Å, 8 Au at 2.90 to 3.19 Å and 3 Y (2 at 2.98 and 1 at 3.00 Å) [cuboctahedron]", "Au2": "3 Mg (1 at 2.88 and 2 at 2.96 Å), 8 Au at 2.89 to 3.01 Å and 1 Y at 3.01 Å [cuboctahedron]", "Au3": "8 Au at 2.89 to 3.07 Å, 2 Mg at 2.99 Å and 2 Y at 3.07 Å [cuboctahedron]"}, "lowest_mixture_of_other_formulas": [{"formula": "MgAu3", "space_group": "Cmcm", "share_of_atoms": 0.5, "formation_energy_eV_per_atom": -0.408, "structure_is_from": "the Materials Project"}, {"formula": "YAu3", "space_group": "Pmmn", "share_of_atoms": 0.5, "formation_energy_eV_per_atom": -0.759, "structure_is_from": "the Materials Project"}], "energy_above_that_mixture_meV_per_atom": 38}, "structure": {"cell": {"a": 9.163, "b": 4.29, "c": 8.556, "beta": 117.6}, "sites": [["Y", "2a", 0, 0, 0], ["Mg", "2c", 0, 0, 0.5], ["Au", "4i", 0.2459, 0, 0.8601], ["Au", "4i", 0.2497, 0, 0.384], ["Au", "4i", 0.4945, 0, 0.2539]], "relaxed_in": "r²SCAN", "before_relaxation": {"source": "a calculated one from the Alexandria database", "space_group": "C2/m", "cell": {"a": 9.273, "b": 4.33, "c": 8.594, "beta": 117.56}, "sites": [["Y", "2a", 0, 0, 0], ["Mg", "2c", 0, 0, 0.5], ["Au", "4i", 0.2463, 0, 0.8617], ["Au", "4i", 0.2502, 0, 0.3836], ["Au", "4i", 0.4951, 0, 0.2536]]}}, "notes_on_the_results": {"notes": ["No lower state came from starting with parallel spins."]}, "run_times": {"relaxation_and_ground_state": ["The learned potential PET-MAD, first guess at the structure, which DFT may not use (8 atoms): 14 s on 4 vCPUs (AMD EPYC).", "r²SCAN single point, 4 runs (8 atoms): from 11 s (64 k-points, spin-polarised) to 29 s (240 k-points, spin-polarised, light settings) on 4 vCPUs (AMD EPYC), summing to 72 s.", "r²SCAN single point (8 atoms, 576 k-points): 10 s on 16 vCPUs (AMD EPYC).", "r²SCAN relaxation, 2 runs (8 atoms): 16 s (288 k-points, 7 steps) and 16 s (576 k-points, 4 steps) on 16 vCPUs (AMD EPYC).", "r²SCAN single point with band energies (8 atoms, 375 k-points, bands at 432 k-points): 16 s on 16 vCPUs (AMD EPYC).", "r²SCAN single point with density of states (8 atoms, 147 k-points, 1,176-point k-mesh for the density of states): 10 s on 16 vCPUs (AMD EPYC).", "r²SCAN+SOC single point with density of states (8 atoms, 147 k-points, 1,176-point k-mesh for the density of states): 43 s on 16 vCPUs (AMD EPYC).", "Together these used 35 vCPU-minutes."]}}